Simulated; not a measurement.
{"formula": "CoIr2Al3", "space_group": "P4/mmm", "property": "Bader charges", "method": {"name": "r²SCAN, with Bader's analysis of the density", "program": "our DFT code", "known_error": "In our tests on over 100 crystals, our DFT code's and VASP's mean charges of an element differed by 0.01 e in the median, and by about 0.3 e at most, in perchlorates, where our DFT code's match a calculation with all the electrons."}, "notes": ["Sites are numbered by element in the order of the structure's list, and are given only where an element's atoms differ by 0.05 e or more.", "A Bader charge is not an oxidation state: in a salt it's usually smaller, and in an alloy it also counts how the atoms share the space.", "Our own script averages the atoms' charges, and gives any maximum of the density on a bond between two like atoms of a non-metal or metalloid to those atoms.", "Electrons between the atoms, as in an electride, count as an atom's unless the density has a maximum there.", "The values leave out spin–orbit coupling.", "The remaining notes are on the crystal's structure and ground state.", "r²SCAN puts the magnetic metals Cr, Fe and Co too low in energy beside many of their compounds, so one that has been made can seem unstable, most of all where that element is among its competing phases.", "r²SCAN can give a metal moments that are too large, or that the real one lacks, and can choose the wrong order."], "caution": "The crystal's structure or ground state is in some doubt; see the notes after the results.", "structure": {"cell": {"a": 2.954, "c": 8.781}, "sites": [["Co", "1a", 0, 0, 0], ["Ir", "2g", 0, 0, 0.3275], ["Al", "1d", 0.5, 0.5, 0.5], ["Al", "2h", 0.5, 0.5, 0.1529]], "relaxed_in": "r²SCAN", "starting_structure": "a calculated one from the Open Quantum Materials Database"}, "values": {"mean_charges_e": {"Co": -1.75, "Ir": -2.38, "Al": 2.17}, "charges_of_unlike_sites_e": {"Al1": 2.3, "Al2": 2.11}, "mean_basin_volumes_Å3": {"Co": 17.3, "Ir": 22.9, "Al": 4.5}}, "ground_state": {"method": "r²SCAN", "program": "our DFT code", "energy_above_hull_meV_per_atom": 8, "magnetic_order": "antiferromagnetic", "kind_of_order_is_decided_in_this_method": false}, "notes_on_the_results": {"notes": ["The remaining notes are on the crystal's structure and ground state.", "The magnetic order is undecided, since the lowest states are too close to rank with confidence."]}, "run_times": {"this_property": ["Our DFT code, r²SCAN single point with Bader charges (24 atoms, 288 k-points, spin-polarised): 48 s on 16 vCPUs (AMD EPYC)."]}}